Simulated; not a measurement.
{"formula": "ErZnGa", "space_group": "P6_3/mmc", "property": "optical response and colour of a metal", "method": {"name": "r²SCAN", "program": "our DFT code", "known_error": "In our tests on 21 metals, its reflectance near 633 nm missed the measured one by 4 percentage points in the median, but by 19 to 28 in copper, TiN and AuAl₂, and in an earlier test by 38 in VN."}, "notes": ["The spectrum is that of independent particles, without local fields or spin–orbit coupling. The free electrons' damping isn't calculated, but taken as 0.1 eV. The transitions between bands are smeared by 0.1 eV, and their lifetimes, which would smooth peaks and dips, are left out.", "A reflectance is a flat surface's at normal incidence, and the colour is that of its mirror reflection in daylight. They and ε are means over polarisations. The film is free-standing and has that mean ε, and the sunlight is AM1.5G. The sphere is far smaller than the wavelength, and a value for a range is a mean over photon energy. The dip is the lowest clear local minimum from 390 to 750 nm, and its place is only rough.", "The 4f electrons of Er are held in the core, so every transition from or to them is missing.", "The lowest plasmon is taken as the first energy at which ε₁ rises through zero with an ε₂ under 2, or under 5 if that zero is sharp. The strongest peak of energy loss can lie far higher. Over 8 eV ε₁ often grazes zero, so the plasmon can be many eV wide, and another zero could have counted. Its energy hasn't been tested against measurement.", "The remaining notes are on the crystal's structure and ground state.", "A real form can lie above another if it is made at high pressure or temperature. DFT can also misrank two forms, as r²SCAN puts rutile above anatase, and hcp Co above bcc.", "Er is calculated as trivalent, with its 4f electrons held in the core, so their moment and levels are left out. Its PAW file is pslibrary's, regenerated with an added f projector that was set by agreement with VASP."], "values": {"unscreened_plasma_energy_of_free_electrons_eV": 4.14, "least_unscreened_plasma_energy_over_polarisations_eV": 2.84, "polarisation_of_plasmon_and_onset": "across c", "lowest_plasmon_eV": 14.13, "interband_onset_eV": null, "reflectance_percent": {"450 nm": 38, "550 nm": 47, "633 nm": 59, "650 nm": 60}, "permittivity_at_633_nm": {"ε1": -6.3, "ε2": 14}, "dip_in_reflectance": {"wavelength_nm": 470, "reflectance_percent": 38}, "interband_ε2": {"0.5 eV": 134, "0.75 eV": 36, "1 eV": 17, "1.25 eV": 20, "1.5 eV": 23, "2 eV": 13, "3 eV": 11, "5 eV": 10}, "plasmonic_quality_−ε1/ε2_at_633_nm": 0.46, "colour_CIELAB": {"L*": 75, "a*": 6, "b*": 11, "C*": 13}, "sunlight_absorbed_by_an_opaque_piece_percent": 42, "daylight_through_a_10_nm_film_percent": 38, "width_of_hyperbolic_range_eV": 0.08, "absorption_of_a_small_sphere_in_water_um2_per_um3": {"400 to 700 nm": 20, "700 to 1350 nm": 6.0}, "mean_interband_ε2_from_800_to_2500_nm": 36}, "structure": {"cell": {"a": 4.322, "c": 7.187}, "sites": [["Er", "2a", 0, 0, 0], ["Zn", "2c", "1/3", "2/3", 0.25], ["Ga", "2d", "1/3", "2/3", 0.75]], "relaxed_in": "r²SCAN", "starting_structure": "a calculated one from the Materials Project"}, "ground_state": {"method": "r²SCAN", "program": "our DFT code", "energy_above_hull_meV_per_atom": 33, "magnetic_order_without_4f_moments": "none"}, "notes_on_the_results": {"notes": ["The free electrons' plasma energy is 4.14 eV (4.7 across c and 2.8 along c). The plasmon is given for light polarised across c, where the crystal conducts best. That polarisation's ε₁ first rises through zero at 1.06 eV, but with an ε₂ of 12 that is too damped to count as a plasmon. The lowest zero that is sharp, or has little loss, is the plasmon at 14.13 eV.", "Up to 8 eV, the mean ε₂ of the transitions between bands has local peaks of 137 at 0.5 eV, 23 at 1.5 eV and 16 at 4.3 eV. For light polarised across c, the ε₂ of the transitions between bands is already over 1 at 0.3 eV, the lowest energy that is looked at, so no onset is given. A clear window, in which it stays under 1 just above the plasmon, is looked for only where the plasmon lies under 5 eV.", "The absorption of a small sphere of it in water has no strong, clear peak between 0.5 and 5 eV, but rises to 54 μm² per μm³ by 5 eV. The sphere's plasmon needs ε₁ near −3.5 and a small ε₂.", "From 0.3 eV, the lowest energy that is looked at, to 0.38 eV the crystal is hyperbolic: ε₁ is negative for one polarisation and positive for another, and in both larger in size than ε₂. The loss matters least at 0.30 eV, where ε is −178 + 133i across c and 142 + 87i along c. Its upper end is set by the positive ε₁, and just beyond it ε is 188 + 190i along c.", "The remaining notes are on the crystal's structure and ground state.", "The crystal lies 33 meV per atom above another structure of this formula, one from the Materials Project in space group P6_3mc."]}, "run_times": {"this_property": ["Our DFT code, r²SCAN single point with independent-particle optics (6 atoms, 600 k-points, 83 bands, k·p interpolation between the k-points): 55 s on 4 vCPUs (AMD EPYC)."]}}